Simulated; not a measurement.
{"material": "amorphous Ni₅₃Ir₂₉N₁₃Si₅", "nominal_atomic_percent": {"Ir": 29.0, "N": 13.0, "Ni": 53.0, "Si": 5.0}, "how_its_cells_were_made": "The learned potential PET-MAD-S 1.6 cooled 6 melts of about 100 atoms (starting temperature 3100 to 3300 K) at 67 to 72 K/ps, with its pressure corrected to DFT's, to 45% of their starting temperature, and then to 300 K in a few ps. VASP, in r²SCAN at one k-point, without spin, then relaxed each glass's atoms and volume at 0 K. Springs keep nitrogen atoms from pairing while a cell is hot, so a real melt might lose that nitrogen as gas. So fast a quench leaves more disorder than a real glass has, and the composition may really crystallise or unmix. A quench can leave far fewer Si–N bonds than a sputtered film has.", "cell": "Number 3 of 6. One cell's values scatter about the glass's.", "atoms_in_the_cell": {"Ir": 29, "N": 13, "Ni": 53, "Si": 5}, "structure": {"method": "A learned potential's quench, relaxed in r²SCAN by VASP.", "cubic_cell_side_angstrom": 10.548, "positions_angstrom": {"Ir": [[2.31, 0.76, 5.29], [4.22, 6.11, 3.93], [2.95, 0.22, 7.71], [4.97, 2.81, 0.14], [4.0, 10.06, 3.58], [1.45, 2.98, 1.76], [0.6, 4.68, 6.33], [4.84, 10.53, 9.77], [1.23, 3.0, 4.3], [2.87, 4.49, 0.09], [8.39, 1.27, 7.53], [7.02, 9.15, 8.57], [0.29, 0.72, 6.97], [8.74, 0.36, 5.08], [3.07, 4.34, 5.41], [1.23, 9.2, 1.11], [1.79, 5.44, 2.49], [6.17, 1.3, 4.82], [7.67, 7.45, 6.54], [2.73, 9.11, 9.65], [3.87, 6.57, 6.62], [1.52, 0.58, 2.94], [7.11, 3.26, 6.31], [9.59, 2.74, 5.67], [5.42, 5.39, 9.86], [3.09, 6.67, 9.2], [3.97, 6.54, 1.31], [5.37, 3.83, 4.56], [8.12, 8.16, 1.99]], "N": [[10.03, 8.44, 8.59], [1.61, 8.2, 4.51], [6.95, 6.82, 2.76], [4.48, 2.3, 1.95], [5.77, 1.69, 9.26], [8.98, 0.76, 0.11], [3.59, 3.09, 7.79], [10.09, 8.21, 1.66], [6.85, 0.85, 3.0], [7.1, 5.48, 0.34], [7.82, 3.74, 2.26], [10.05, 4.13, 9.51], [1.76, 1.7, 0.16]], "Ni": [[8.02, 3.95, 4.0], [8.11, 6.49, 4.1], [9.4, 10.09, 9.34], [9.29, 3.84, 7.92], [6.17, 5.76, 5.72], [5.11, 7.99, 9.97], [5.24, 8.16, 5.14], [6.28, 2.62, 2.5], [7.26, 0.85, 10.0], [9.56, 6.73, 8.09], [6.88, 9.67, 3.72], [6.85, 3.07, 8.75], [7.34, 5.3, 8.0], [1.79, 6.44, 4.88], [8.88, 5.25, 10.24], [10.14, 7.04, 5.75], [1.9, 2.55, 7.07], [7.36, 3.6, 0.5], [1.12, 0.5, 9.44], [2.69, 8.03, 3.05], [4.64, 8.9, 7.62], [1.47, 6.75, 7.35], [10.04, 6.22, 1.65], [5.02, 4.27, 7.49], [8.71, 5.16, 5.99], [3.26, 0.96, 1.16], [9.57, 3.77, 1.87], [6.5, 5.18, 2.17], [5.64, 0.22, 1.77], [4.1, 4.12, 2.28], [0.17, 7.65, 3.41], [3.03, 2.21, 9.3], [6.78, 9.74, 6.18], [9.24, 9.28, 7.09], [9.83, 1.78, 3.31], [0.73, 5.54, 9.45], [0.91, 3.07, 9.73], [7.46, 7.13, 10.09], [2.61, 4.63, 7.97], [8.14, 0.61, 1.74], [3.62, 2.07, 3.59], [5.84, 0.99, 7.53], [9.9, 9.9, 2.89], [10.52, 1.1, 0.98], [5.55, 7.92, 2.69], [10.29, 5.09, 3.93], [9.13, 2.46, 9.89], [2.74, 8.72, 5.88], [0.48, 9.48, 5.14], [3.93, 9.1, 1.25], [4.22, 2.24, 6.25], [1.03, 9.01, 7.84], [9.96, 7.78, 10.34]], "Si": [[1.66, 6.89, 0.61], [4.55, 10.38, 5.86], [6.72, 9.25, 0.46], [8.8, 8.6, 4.67], [5.78, 6.92, 7.99]]}}, "density": {"method": "The volume that VASP's r²SCAN gave after the learned potential's quench.", "known_error": "Against 31 measured amorphous metals it was 3% high on average, and its root-mean-square error in a change was 9%.", "g_per_cm3": 12.7}, "resistivity": {"method": "Calculated by the Kubo–Greenwood formula, in r²SCAN without spin, by our plane-wave PAW DFT code, at 500 eV on a shifted 3×3×3 mesh. The formula's delta function is broadened to a half-width of 0.1 eV at 1/e of its height. The conductivity is averaged over the axes. The structure is VASP's relaxed one, with no thermal motion, so the temperature enters only by the Fermi function. Spin–orbit coupling, localisation beyond the cell, and a real sample's impurities, voids and surfaces are left out.", "known_error": "It narrowly missed our bar on 93 measured amorphous metals with under 40% of Mn, Fe and Co. It was about 10% low on average, and the root-mean-square error of the logarithm was 26% (32% among films), against 53% for one constant. By a split made afterwards, the 71 that are based on transition metals give 21% against 28%, with 83% of clearly different pairs in the right order, where our bar is 85%. All ten that measure over 300 µΩ cm came out at 0.4 to 0.7 of that. Only one of the 93 held nitrogen, and none was a boride or phosphide of an early transition metal.", "at_300_k_microohm_cm": 122.0, "at_other_broadenings_microohm_cm": {"0.05 eV": 124.0, "0.2 eV": 121.0, "0.4 eV": 120.0}, "notes_on_the_results": {"cautions": ["Among the checked alloys that were calculated at 100 to 200 µΩ cm, one constant did as well as this method (22%), so a small difference from another such alloy may not be real."]}}, "density_of_states": {"method": "Our sums over the same levels, in r²SCAN without spin, by our plane-wave PAW DFT code, each broadened by exp(−x²/s²) with s = 0.15 eV, and counting both spins.", "known_error": "It wasn't checked against measurements. A measured Sommerfeld coefficient is larger than the bare one, by the electrons' coupling to vibrations and spins.", "at_the_fermi_level_per_ev_and_atom": 0.97}, "run_times": ["r²SCAN ground state and Kubo–Greenwood sums in our DFT code (100 atoms): 181 s on 16 vCPUs (AMD EPYC)."]}